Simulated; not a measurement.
{"formula": "Bi3FeO7", "space_group": "P2_1", "property": "vacancy", "of": {"defect": "O vacancy", "charge": 0}, "method": {"name": "r²SCAN+U (U = 2.5 eV on Fe) supercell, relaxed in a fixed cell", "program": "dft", "known_error": ""}, "notes": ["Only the neutral defect was calculated, though in a crystal with a gap a charged one may cost less.", "An element's sites are numbered in the order in which the structure lists them.", "The values leave out spin–orbit coupling.", "The remaining notes are on the crystal's structure and ground state.", "In our tests on oxides, the gap in r²SCAN with a U missed measured ones by 0.5 eV on average, and was about as often too wide as too narrow.", "r²SCAN+U can choose the wrong magnetic order, or give one to a crystal that really has none."], "caution": "The crystal's structure or ground state is in some doubt; see the notes after the results.", "structure": {"cell": {"a": 6.353, "b": 7.566, "c": 6.683, "beta": 107.32}, "sites": [["Bi", "2a", 0.0103, 0, 0.4937], ["Bi", "2a", 0.4432, 0.7396, 0.4327], ["Bi", "2a", 0.4515, 0.4828, 0.9815], ["Fe", "2a", 0.0138, 0.251, 0.0164], ["O", "2a", 0.0528, 0.2887, 0.308], ["O", "2a", 0.0827, 0.6959, 0.3109], ["O", "2a", 0.109, 0.5005, 0.9503], ["O", "2a", 0.3123, 0.8199, 0.0909], ["O", "2a", 0.3424, 0.2084, 0.0365], ["O", "2a", 0.3481, 0.4963, 0.6493], ["O", "2a", 0.4249, 0.01, 0.6942]], "relaxed_in": "r²SCAN+U (U = 2.5 eV on Fe)", "starting_structure": "a calculated one from the Alexandria database"}, "values": {"formation_energy_with_its_atom_put_in_its_element_eV": null, "element_as": null, "change_of_net_moment_muB": null}, "ground_state": {"method": "r²SCAN+U", "program": "dft", "energy_above_hull_meV_per_atom": 63, "magnetic_order": "antiferromagnetic"}, "notes_on_the_results": {"notes": ["Its energy isn't settled. Of the 50 atoms over 5.1 Å away, it moves 2 by more than the 0.5 Å that is allowed. The largest such move is Bi's 1.03 Å, so the supercell may be too small for it, or the crystal unstable. With the atom put back, the supercell doesn't return to the crystal's state, but stays 0.49 eV above it. In a supercell of 88 atoms that repeats every 9.9 Å, the calculation gave 0.05 eV for the vacancy on O2, against O₂'s fitted energy. Relaxed again without the vacancy, the supercell stays 0.49 eV above the undistorted crystal, so the vacancy is set against the undistorted one, with only 0.05 eV taken off for that. A lone vacancy's energy in this crystal may be very different, so nothing here counts as a value. A learned potential (PET-OMat) gave DFT its first guess.", "The remaining notes are on the crystal's structure and ground state.", "The crystal's relaxation began in space group C222_1 with 22 atoms in the primitive cell, and didn't keep that symmetry.", "The pattern of the opposed spins is in doubt, since the order that was lowest in rougher runs seems to lack a change of structure by which the ground state gained."]}, "run_times": {"this_property": ["The learned potential PET-OMat, relaxations of a supercell with a vacancy (87 atoms, 7 defect positions): 2.0 min on 16 vCPUs (AMD EPYC).", "r²SCAN+U relaxation in a fixed cell, 21 runs (8 k-points, spin-polarised): from 2.2 min (87 atoms, 7 steps) to 9.2 min (87 atoms, 18 steps) on 16 vCPUs (AMD EPYC), summing to 84 min.", "r²SCAN+U single point, 4 runs (spin-polarised): from 27 s (44 atoms, 16 k-points) to 3.3 min (87 atoms, 32 k-points) on 16 vCPUs (AMD EPYC), summing to 8.5 min.", "Together these used 25 vCPU-hours.", "Its runs, timed or not, include those on the perfect crystal, but not any shared ones behind its element's energy."]}}